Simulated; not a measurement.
{"material": "amorphous Si₀.₆Ca₀.₄O₁.₆ on monolayer MoS₂", "family": "amorphous insulators on monolayer channels", "design": {"channel": "MoS2", "host": "Si", "guest": "Ca", "share": 0.4, "nitrogen": 0}, "what": "one periodic stack of amorphous Si₀.₆Ca₀.₄O₁.₆ and monolayer MoS₂, with two interfaces", "formula": "Ca20Mo12H8O84S24Si30", "method": "A stack is periodic, with one perfect trigonal prismatic sheet of 12 formula units between the two faces of a film of the insulator. The film was melted and quenched alone by the learned potential PET-MAD, with every mass set to 25 u, and four hydrogens on each face, which extra anions balance (two H₂O in an oxide). Restraints kept it within 21 Å, the anions apart, and each hydrogen on an anion near its face. That potential, with D3's dispersion, laid the sheet on the film and set the stack's height. Then r²SCAN+rVV10 relaxed its atoms for up to about eight steps at Γ, and r²SCAN at one other k-point lined up the sheet and the film's middle by the potentials at their atoms. The insulator's edges are medians over 6 cells of the glass alone, which PET-MAD quenched and r²SCAN relaxed. They are from PBE0 with 1/ε∞ of exact exchange, in one snapshot of PET-MAD's zero-point and 300 K vibrations. The sheet is cut from the 2H crystal, as r²SCAN+rVV10 relaxes that. Its edges are the free sheet's in HSE06, each moved as spin–orbit coupling moves r²SCAN's. The code is our DFT code, but for the crystal, the spin–orbit shifts and the glass's ε∞, which are VASP's.", "check_against_measurements": {"summary": "This method failed its check, against 20 barriers for holes by photoemission on MoS₂ and WS₂ of one or more layers. A change of insulator was 1.31 eV off (root mean square), where 0.5 was allowed and predicting no change gives 1.28. The values were 1.0 eV off, and the worst, one each of TiO₂ and ZnO, 2.5 eV. Three changes of channel on silica were 0.95 eV off, against 0.57. Six conduction edges by internal photoemission were from 0.4 eV too low to 1.4 eV too high. These figures are from before hydrogen was tethered to the anions in the melt. The channel's gap, which the barrier for electrons subtracts, is unchecked, as are the density, the permittivity and the bonds.", "properties": {}}, "caveats": ["The barriers rest on the dipoles of the film's faces, which the potential and the assumed amount of hydrogen set, and the standard errors leave that out. The potential feels no long-range field, and nothing keeps a film unpolarised. So a stack's barriers are for the film's middle, between faces whose own can differ by 2 eV. An insulator that is grown on a sheet may meet it quite differently, and its screening of the sheet's gap isn't included.", "A stack has a gap if r²SCAN gives it over 0.3 eV at its one k-point. The others are averaged in, and the mean is unsound if they are the majority.", "By our own rule, a cell is partly crystallised if its cations' strongest Bragg peak is over half a perfect crystal's. Glassy ones have 0.15 to 0.4 of it, and some lie between.", "The hybrid's gaps of these glasses can miss those of real films by about 2 eV either way. Silica's is 9.9 eV against a measured 8.9 (Afanas'ev and Stesmans, 2000).", "The quick quench leaves defects in some films, such as molecules of water, or silicon with under four anions."], "against_photoemission": "This very pair wasn't compared. In the check's SiO₂ on monolayer MoS₂, the insulator's conduction edge over the channel's valence edge is 1.41 eV above one group's measured value. In the check's SiO₂ on multilayer MoS₂, the insulator's conduction edge over the channel's valence edge is 0.97 eV above one group's measured value. This design may miss by another amount.", "this_stack": {"electron_barrier_ev": 3.646, "hole_barrier_ev": 2.15, "r2scan_gap_at_one_k_point_ev": 2.014}, "mean_of_all_stacks": {"electron_barrier_ev": 3.211, "hole_barrier_ev": 2.586, "percent_with_a_gap": 100.0}, "partly_crystallised": false, "strongest_bragg_peak_of_the_cations": 0.254, "closest_pair_across_without_hydrogen": {"atoms": "S–O", "angstrom": 3.03}, "hydrogens_on_no_anion": 0, "oxygens_with_two_or_more_hydrogens": 0, "silicons_with_under_four_anions": 0, "quench_ps": 14.4, "structure_from_learned_potential": {"lattice_angstrom": [[11.0, 0.0, 0.0], [-5.5, 9.526, 0.0], [0.0, 0.0, 28.273]], "sites_fractional": [["Mo", 0.1506, 0.6772, 0.0504], ["S", 0.8173, 0.3449, 0.9955], ["S", 0.818, 0.3459, 0.105], ["Mo", 0.3169, 0.0103, 0.0501], ["S", 0.9847, 0.6776, 0.9953], ["S", 0.9846, 0.6783, 0.1053], ["Mo", 0.1512, 0.1767, 0.0496], ["S", 0.8179, 0.8436, 0.9952], ["S", 0.8186, 0.8448, 0.1052], ["Mo", 0.3168, 0.511, 0.05], ["S", 0.9836, 0.1775, 0.995], ["S", 0.9855, 0.1775, 0.1044], ["Mo", 0.4841, 0.8444, 0.0501], ["S", 0.1505, 0.5113, 0.9952], ["S", 0.1507, 0.5109, 0.1051], ["Mo", 0.4844, 0.3456, 0.0501], ["S", 0.1507, 0.0097, 0.9948], ["S", 0.1507, 0.011, 0.1049], ["Mo", 0.6507, 0.678, 0.0505], ["S", 0.3181, 0.345, 0.9951], ["S", 0.3169, 0.3443, 0.1047], ["Mo", 0.8176, 0.0103, 0.0499], ["S", 0.4842, 0.6781, 0.9953], ["S", 0.4831, 0.6777, 0.1051], ["Mo", 0.6522, 0.1781, 0.0502], ["S", 0.3166, 0.8434, 0.9958], ["S", 0.3178, 0.8447, 0.1054], ["Mo", 0.8175, 0.5118, 0.0503], ["S", 0.485, 0.178, 0.9954], ["S", 0.4851, 0.1791, 0.1046], ["Mo", 0.9847, 0.844, 0.0501], ["S", 0.6505, 0.5126, 0.9959], ["S", 0.6505, 0.5117, 0.1054], ["Mo", 0.9843, 0.3449, 0.0501], ["S", 0.6512, 0.0112, 0.9952], ["S", 0.6517, 0.0111, 0.105], ["O", 0.5781, 0.0488, 0.4376], ["O", 0.1477, 0.2625, 0.8877], ["O", 0.1958, 0.4932, 0.7309], ["O", 0.7198, 0.4635, 0.9028], ["O", 0.5918, 0.4739, 0.7149], ["O", 0.8401, 0.1046, 0.4062], ["O", 0.1035, 0.1928, 0.4275], ["Si", 0.0048, 0.5168, 0.4216], ["Ca", 0.6383, 0.8241, 0.3004], ["O", 0.3966, 0.9823, 0.2918], ["Si", 0.5632, 0.5212, 0.3099], ["O", 0.4733, 0.6969, 0.5629], ["Si", 0.2275, 0.6185, 0.7697], ["Si", 0.9896, 0.0532, 0.5356], ["Ca", 0.3307, 0.1442, 0.5484], ["Si", 0.1328, 0.1206, 0.8596], ["O", 0.6155, 0.8853, 0.3786], ["O", 0.2652, 0.7051, 0.6029], ["O", 0.3374, 0.5206, 0.6315], ["O", 0.9288, 0.4076, 0.7685], ["Si", 0.3148, 0.8012, 0.2913], ["O", 0.2483, 0.5739, 0.8212], ["Ca", 0.7144, 0.2973, 0.4956], ["O", 0.4013, 0.9346, 0.6949], ["O", 0.1245, 0.0567, 0.7212], ["O", 0.3, 0.9206, 0.4589], ["Si", 0.7359, 0.1462, 0.2404], ["O", 0.1635, 0.7428, 0.3163], ["Si", 0.7531, 0.6196, 0.715], ["O", 0.6814, 0.1637, 0.3566], ["O", 0.3023, 0.9388, 0.5744], ["O", 0.3984, 0.2142, 0.7003], ["Si", 0.613, 0.7469, 0.5956], ["Ca", 0.4689, 0.947, 0.6246], ["O", 0.7072, 0.1259, 0.6182], ["Si", 0.7117, 0.8627, 0.6934], ["O", 0.1734, 0.7125, 0.5168], ["O", 0.9144, 0.551, 0.8378], ["O", 0.0492, 0.3999, 0.4325], ["Si", 0.9976, 0.6307, 0.3286], ["Si", 0.6024, 0.4548, 0.5832], ["O", 0.1463, 0.6768, 0.4255], ["O", 0.8407, 0.6063, 0.7588], ["O", 0.3889, 0.7353, 0.7513], ["O", 0.3496, 0.0697, 0.2088], ["O", 0.593, 0.6201, 0.3558], ["Si", 0.313, 0.593, 0.5866], ["Ca", 0.8583, 0.6831, 0.5316], ["O", 0.9774, 0.5004, 0.3629], ["O", 0.0313, 0.7207, 0.588], ["Ca", 0.0478, 0.3498, 0.832], ["O", 0.4788, 0.1877, 0.4819], ["Si", 0.2404, 0.1684, 0.6838], ["O", 0.0214, 0.3531, 0.6567], ["O", 0.9995, 0.2131, 0.7378], ["O", 0.6635, 0.6849, 0.4781], ["O", 0.2031, 0.1158, 0.6306], ["O", 0.2275, 0.4817, 0.5468], ["O", 0.8805, 0.3433, 0.8887], ["Si", 0.1599, 0.353, 0.4079], ["O", 0.2279, 0.3118, 0.6901], ["O", 0.6719, 0.2806, 0.7029], ["Si", 0.6714, 0.0458, 0.3919], ["Ca", 0.9146, 0.2642, 0.3328], ["Ca", 0.5097, 0.2011, 0.3305], ["Si", 0.9479, 0.0589, 0.4315], ["Si", 0.4767, 0.908, 0.7373], ["Si", 0.761, 0.4443, 0.2652], ["Si", 0.5611, 0.3265, 0.6895], ["O", 0.8387, 0.647, 0.6679], ["O", 0.5816, 0.3673, 0.6326], ["Ca", 0.4738, 0.7927, 0.8408], ["Ca", 0.4482, 0.1024, 0.8449], ["O", 0.1513, 0.1659, 0.5303], ["O", 0.7786, 0.067, 0.2782], ["Si", 0.4383, 0.0711, 0.4421], ["Si", 0.7622, 0.0766, 0.5742], ["O", 0.1126, 0.671, 0.7674], ["O", 0.9235, 0.5513, 0.2794], ["O", 0.8484, 0.22, 0.1978], ["Si", 0.8384, 0.9784, 0.8324], ["O", 0.504, 0.9904, 0.7865], ["O", 0.97, 0.9966, 0.867], ["O", 0.6868, 0.7249, 0.7246], ["O", 0.3957, 0.7383, 0.464], ["Ca", 0.9962, 0.8709, 0.6363], ["O", 0.6644, 0.6318, 0.5902], ["Si", 0.9458, 0.5575, 0.7808], ["Ca", 0.4214, 0.6635, 0.3877], ["O", 0.7126, 0.4836, 0.2168], ["Ca", 0.7385, 0.189, 0.7691], ["Ca", 0.1604, 0.2986, 0.5984], ["O", 0.4121, 0.3695, 0.3155], ["O", 0.946, 0.7206, 0.3568], ["Si", 0.098, 0.3449, 0.7027], ["O", 0.3797, 0.0906, 0.392], ["O", 0.3161, 0.4561, 0.4259], ["O", 0.6381, 0.9389, 0.722], ["O", 0.8473, 0.1303, 0.829], ["O", 0.432, 0.9255, 0.8877], ["O", 0.6906, 0.8485, 0.8447], ["Ca", 0.1397, 0.9081, 0.392], ["O", 0.4027, 0.7386, 0.3131], ["Ca", 0.632, 0.8741, 0.4892], ["O", 0.5986, 0.6175, 0.2643], ["Si", 0.4143, 0.982, 0.2327], ["O", 0.8743, 0.5024, 0.4512], ["O", 0.5772, 0.0441, 0.2191], ["O", 0.6627, 0.4427, 0.3096], ["Si", 0.187, 0.7737, 0.5711], ["Ca", 0.4191, 0.5166, 0.4976], ["Ca", 0.8239, 0.363, 0.6411], ["O", 0.1381, 0.1791, 0.8042], ["O", 0.8578, 0.9475, 0.6692], ["O", 0.9554, 0.9052, 0.5566], ["O", 0.6697, 0.2877, 0.8307], ["Ca", 0.7678, 0.6885, 0.4098], ["O", 0.7356, 0.2839, 0.2652], ["O", 0.3184, 0.8096, 0.2322], ["Si", 0.2622, 0.7577, 0.4687], ["O", 0.7287, 0.4477, 0.5561], ["O", 0.2555, 0.0924, 0.8705], ["O", 0.1403, 0.3477, 0.3515], ["O", 0.4562, 0.3869, 0.556], ["O", 0.8962, 0.961, 0.7782], ["Ca", 0.4296, 0.5613, 0.7013], ["Si", 0.7882, 0.4085, 0.8626], ["O", 0.8957, 0.0255, 0.4864], ["O", 0.9475, 0.9238, 0.4104], ["O", 0.7014, 0.1003, 0.5258], ["O", 0.5842, 0.7735, 0.6505], ["Si", 0.0361, 0.0948, 0.7591], ["O", 0.7053, 0.9021, 0.5728], ["O", 0.9322, 0.1378, 0.571], ["H", 0.3249, 0.3666, 0.3249], ["H", 0.6686, 0.5416, 0.224], ["H", 0.3958, 0.1246, 0.1809], ["H", 0.8877, 0.169, 0.1828], ["H", 0.2104, 0.2962, 0.9144], ["H", 0.7415, 0.559, 0.8986], ["H", 0.3594, 0.8943, 0.9112], ["H", 0.8316, 0.2414, 0.8866]]}, "structure_after_r2scan": {"lattice_angstrom": [[11.0, 0.0, 0.0], [-5.5, 9.526, 0.0], [0.0, 0.0, 28.273]], "sites_fractional": [["Mo", 0.1272, 0.7137, 0.0444], ["S", 0.7948, 0.3819, 0.9899], ["S", 0.7951, 0.3817, 0.0999], ["Mo", 0.2945, 0.0479, 0.0445], ["S", 0.9607, 0.7138, 0.989], ["S", 0.9615, 0.7149, 0.0998], ["Mo", 0.1284, 0.2138, 0.0442], ["S", 0.7946, 0.8803, 0.9887], ["S", 0.7947, 0.881, 0.0993], ["Mo", 0.2947, 0.5485, 0.0443], ["S", 0.9616, 0.2144, 0.9889], ["S", 0.9619, 0.2134, 0.0989], ["Mo", 0.4619, 0.8814, 0.0439], ["S", 0.1274, 0.5473, 0.9889], ["S", 0.1279, 0.5477, 0.0997], ["Mo", 0.4627, 0.3817, 0.0448], ["S", 0.1283, 0.0473, 0.989], ["S", 0.1277, 0.0475, 0.0996], ["Mo", 0.6279, 0.7143, 0.0442], ["S", 0.2967, 0.382, 0.9899], ["S", 0.2948, 0.3814, 0.0995], ["Mo", 0.7946, 0.0472, 0.0439], ["S", 0.4615, 0.7145, 0.9887], ["S", 0.4614, 0.7151, 0.0994], ["Mo", 0.6289, 0.2144, 0.0446], ["S", 0.2932, 0.8809, 0.9896], ["S", 0.2951, 0.8806, 0.0994], ["Mo", 0.7946, 0.548, 0.0447], ["S", 0.4621, 0.2147, 0.9893], ["S", 0.4619, 0.2142, 0.0999], ["Mo", 0.9614, 0.881, 0.0442], ["S", 0.6283, 0.5477, 0.9893], ["S", 0.6284, 0.5487, 0.1], ["Mo", 0.9612, 0.3811, 0.0445], ["S", 0.6286, 0.0485, 0.9886], ["S", 0.6282, 0.0467, 0.0992], ["O", 0.5608, 0.9977, 0.4321], ["O", 0.1626, 0.2535, 0.8918], ["O", 0.2026, 0.4691, 0.7356], ["O", 0.7325, 0.464, 0.8904], ["O", 0.5986, 0.4408, 0.7221], ["O", 0.8362, 0.1017, 0.4249], ["O", 0.1073, 0.2159, 0.4415], ["Si", 0.0091, 0.5333, 0.4312], ["Ca", 0.6285, 0.8183, 0.2939], ["O", 0.3803, 0.9859, 0.293], ["Si", 0.5568, 0.5174, 0.306], ["O", 0.4991, 0.666, 0.5599], ["Si", 0.2345, 0.5953, 0.7731], ["Si", 0.0087, 0.0201, 0.5401], ["Ca", 0.3671, 0.136, 0.5411], ["Si", 0.1391, 0.1122, 0.8608], ["O", 0.6706, 0.8984, 0.37], ["O", 0.3148, 0.706, 0.6001], ["O", 0.3541, 0.4981, 0.63], ["O", 0.9122, 0.3946, 0.7433], ["Si", 0.3112, 0.8058, 0.2974], ["O", 0.2469, 0.5545, 0.8261], ["Ca", 0.7444, 0.2974, 0.5039], ["O", 0.3952, 0.8987, 0.6993], ["O", 0.1251, 0.0388, 0.7274], ["O", 0.312, 0.9392, 0.4687], ["Si", 0.7137, 0.1425, 0.2365], ["O", 0.1585, 0.7382, 0.3226], ["Si", 0.7546, 0.5895, 0.7206], ["O", 0.6985, 0.1651, 0.3617], ["O", 0.3441, 0.9469, 0.5822], ["O", 0.3956, 0.1888, 0.7039], ["Si", 0.6346, 0.7305, 0.5954], ["Ca", 0.515, 0.9856, 0.6368], ["O", 0.7458, 0.1238, 0.6214], ["Si", 0.7142, 0.8327, 0.6941], ["O", 0.1731, 0.7296, 0.5256], ["O", 0.9312, 0.485, 0.8303], ["O", 0.0683, 0.4289, 0.4408], ["Si", 0.9905, 0.6287, 0.3339], ["Si", 0.6249, 0.4457, 0.5855], ["O", 0.138, 0.7016, 0.4334], ["O", 0.8484, 0.5991, 0.7668], ["O", 0.3983, 0.708, 0.7563], ["O", 0.3072, 0.0395, 0.2072], ["O", 0.587, 0.6238, 0.3488], ["Si", 0.3388, 0.5769, 0.585], ["Ca", 0.9293, 0.6548, 0.5437], ["O", 0.9671, 0.5103, 0.3739], ["O", 0.0802, 0.7174, 0.6073], ["Ca", 0.052, 0.3453, 0.8467], ["O", 0.5242, 0.1918, 0.4759], ["Si", 0.238, 0.1461, 0.6882], ["O", 0.0438, 0.3466, 0.6561], ["O", 0.9948, 0.1933, 0.7371], ["O", 0.6115, 0.6941, 0.4551], ["O", 0.1952, 0.0891, 0.6361], ["O", 0.242, 0.4659, 0.5464], ["O", 0.8388, 0.2936, 0.8928], ["Si", 0.1553, 0.3622, 0.4121], ["O", 0.2328, 0.293, 0.6937], ["O", 0.6518, 0.2328, 0.6931], ["Si", 0.691, 0.04, 0.3935], ["Ca", 0.91, 0.2803, 0.3258], ["Ca", 0.5224, 0.202, 0.333], ["Si", 0.9627, 0.0689, 0.4393], ["Si", 0.4795, 0.8773, 0.7398], ["Si", 0.7632, 0.4444, 0.2661], ["Si", 0.5553, 0.3013, 0.6889], ["O", 0.8396, 0.6015, 0.6739], ["O", 0.5559, 0.3587, 0.6349], ["Ca", 0.4777, 0.7762, 0.8448], ["Ca", 0.4463, 0.0812, 0.8395], ["O", 0.1714, 0.1325, 0.5344], ["O", 0.7599, 0.0607, 0.2715], ["Si", 0.4534, 0.062, 0.4405], ["Si", 0.7885, 0.0663, 0.5768], ["O", 0.1186, 0.6453, 0.7666], ["O", 0.9236, 0.5283, 0.2869], ["O", 0.8195, 0.2256, 0.1932], ["Si", 0.8428, 0.9715, 0.8363], ["O", 0.5161, 0.9665, 0.7877], ["O", 0.9761, 0.9924, 0.8704], ["O", 0.689, 0.6963, 0.7263], ["O", 0.3808, 0.7363, 0.4718], ["Ca", 0.008, 0.8526, 0.6438], ["O", 0.6955, 0.6227, 0.5904], ["Si", 0.9496, 0.531, 0.7737], ["Ca", 0.4535, 0.6854, 0.3972], ["O", 0.7376, 0.5021, 0.2175], ["Ca", 0.7449, 0.1663, 0.7637], ["Ca", 0.1723, 0.28, 0.5997], ["O", 0.4112, 0.3622, 0.3143], ["O", 0.9366, 0.7273, 0.3537], ["Si", 0.1032, 0.3278, 0.7044], ["O", 0.3865, 0.0767, 0.3916], ["O", 0.3195, 0.463, 0.4204], ["O", 0.6388, 0.9117, 0.7201], ["O", 0.8532, 0.1248, 0.8309], ["O", 0.4315, 0.913, 0.8865], ["O", 0.6968, 0.8424, 0.8504], ["Ca", 0.1443, 0.9108, 0.3899], ["O", 0.4099, 0.7602, 0.3218], ["Ca", 0.6184, 0.868, 0.495], ["O", 0.5863, 0.6041, 0.2583], ["Si", 0.3898, 0.9735, 0.2337], ["O", 0.8912, 0.5129, 0.4685], ["O", 0.5516, 0.0471, 0.2174], ["O", 0.6619, 0.4453, 0.3084], ["Si", 0.2285, 0.7817, 0.5816], ["Ca", 0.426, 0.5031, 0.4922], ["Ca", 0.8598, 0.3836, 0.6539], ["O", 0.1359, 0.1736, 0.8067], ["O", 0.8637, 0.9213, 0.6729], ["O", 0.9693, 0.8708, 0.5619], ["O", 0.6665, 0.2646, 0.8223], ["Ca", 0.7684, 0.748, 0.3988], ["O", 0.7193, 0.2776, 0.2661], ["O", 0.3094, 0.8015, 0.2383], ["Si", 0.2588, 0.771, 0.4759], ["O", 0.7609, 0.4306, 0.5717], ["O", 0.2607, 0.0799, 0.8681], ["O", 0.1062, 0.3301, 0.358], ["O", 0.5025, 0.3832, 0.5467], ["O", 0.8952, 0.949, 0.7822], ["Ca", 0.435, 0.5336, 0.7012], ["Si", 0.7817, 0.3751, 0.8574], ["O", 0.9163, 0.9929, 0.4911], ["O", 0.9767, 0.9587, 0.4059], ["O", 0.7295, 0.0964, 0.5286], ["O", 0.5959, 0.7438, 0.6504], ["Si", 0.0346, 0.0821, 0.7623], ["O", 0.7156, 0.8888, 0.5748], ["O", 0.9541, 0.1097, 0.574], ["H", 0.328, 0.3604, 0.3266], ["H", 0.6809, 0.5492, 0.2236], ["H", 0.35, 0.099, 0.18], ["H", 0.8637, 0.1829, 0.1758], ["H", 0.2376, 0.2905, 0.9147], ["H", 0.757, 0.5569, 0.8803], ["H", 0.3643, 0.8951, 0.9111], ["H", 0.8094, 0.1996, 0.8796]]}, "definitions": "The barrier for holes is the channel's valence edge less the insulator's, and that for electrons is the insulator's conduction edge less the channel's. By our own rule, the glass's valence edge passes over one filled level for every 20 anions, which in oxides usually puts it 0.2 to 0.7 eV under the highest, and with nitrogen can put it further. Its conduction edge passes over up to as many empty levels that are spread over fewer than ten atoms.", "run_times": ["r²SCAN and HSE06 on the channel in our DFT code, 2 runs (3 to 12 atoms): 8 to 30 s each on 16 vCPUs (AMD EPYC, Intel Xeon).", "melt, quench and vibrations of the glass with PET-MAD, 6 runs (117 atoms): 1,856 to 2,880 s each on 4 vCPUs (AMD EPYC).", "r²SCAN relaxation of the glass in our DFT code, 6 runs (117 atoms): 149 to 402 s each on 16 vCPUs (AMD EPYC).", "levels of the glass in our DFT code, once with HSE06 and twice with dielectric-dependent PBE0, 6 runs (117 atoms): 276 to 575 s each on 16 vCPUs (AMD EPYC).", "melt and quench of the film with PET-MAD, 16 runs (142 atoms): 2,393 to 6,678 s each on 4 vCPUs (AMD EPYC).", "relaxation of the sheet on the film with PET-MAD and D3, 16 runs (178 atoms): 488 to 1,239 s each on 4 vCPUs (AMD EPYC).", "r²SCAN+rVV10 relaxation of the stack in our DFT code, 16 runs (178 atoms): 70 to 119 s each on 16 vCPUs (AMD EPYC, Intel Xeon)."]}